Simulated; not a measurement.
{"property": "capture of carriers at a defect's level", "host": "wurtzite GaN", "formula": "GaN", "space_group": "P6_3mc", "defect": "a vacancy of N next to an interstitial H", "symbol": "v_N–H_i", "level": "(+1/0)", "series": ["Capture at the levels of v_N–H_i in wurtzite GaN", "Capture at the (+1/0) level of v_N in wurtzite GaN, alone and with a neighbouring defect", "Capture at the (+1/0) level of H_i in wurtzite GaN, alone and with a neighbouring defect"], "method": "Every value is calculated by DFT, and not measured, in our plane-wave PAW DFT code. Each is under its method's name: the screened hybrid HSE06; DD-r²SCAN, which is r²SCAN with a share of 1/ε∞ = 0.184 of unscreened exact exchange; the middle-range hybrid HISS; or plain r²SCAN, whose gap is too narrow. The cell has 156 sites, on r²SCAN's lattice, with one mean-value k-point and smooth cutoffs centred on 480 eV (HSE06 and HISS) and 510 eV (DD-r²SCAN and r²SCAN). Each charge's start came from a search of many sites, shapes and spins in r²SCAN and HSE06, on an earlier build. HSE06 relaxed those starts. To find two states that a downhill path joins, one charge's structure is then given the other charge and relaxed. Each method relaxed both states at those spins, and followed each along the line through the minima, with closed shells kept unpolarised. Lower electronic states were searched for at both minima's structures, and not at the other points. The points take a looser SCF tolerance than the default, which moved a test's energy by under 0.2 meV. Where the carrier leaves its orbital on the defect, the difference of the two curves is extended as a straight line. Levels have Kumagai and Oba's correction (Phys. Rev. B 89, 195205), and count from that method's own band edges. The ions beyond the cell are added, as a second vibration that a point charge displaces, to the relaxation energies, Huang–Rhys factors, light, barriers and cross-sections. Cross-sections follow Alkauskas, Yan and Van de Walle (Phys. Rev. B 90, 075202), on each method's anharmonic curves. All take HSE06's electron–phonon coupling with the bands within 26 meV of the edge, uncorrected for the cell's charge, and a point charge's Sommerfeld factor at HSE06's harmonic mean mass. That analysis is by our own code. There is no spin–orbit coupling, dispersion term, vibrational entropy or narrowing of the gap by vibrations.", "lab_check": {"result": "This kind missed most of the marks that were set before it was compared with measurements. Only its levels passed. The figures are HSE06's, mostly for Si, Ge and GaN, and no gate oxide or silicon nitride was checked.", "levels": "Passed in HSE06 and DD-r²SCAN, and missed in the other two. 55 of 57 were found, and missed by 0.13 eV on average (10% of the gap), and by up to 0.67. DD-r²SCAN's missed by 0.13, HISS's by 0.18 and r²SCAN's by 0.28. Differences within a host missed by 0.14 eV, which is 90% of their mean size, though those over 0.2 eV had the right sign in 93% of pairs. The only three in oxides (Ga₂O₃ and ZnO) were all about 0.4 eV too shallow (34 to 71% of their depth). HSE06's gaps of GaN and AlN are 8% too narrow, and the other hybrids' 5 to 16% too wide. Oxides' gaps may be further off.", "relaxation_energies": "Missed. 20 were too large by 0.17 eV on average (53% of the measured mean), as an offset and not a factor, and the other hybrids' were larger still. In GaN about 0.07 eV of that comes from how the measured ones are defined. Changes within a host were good to 28%, and those over 0.1 eV had the right sign in 96% of pairs. Ten phonon energies were 37% too low, largely as they leave out the ions beyond the cell.", "light": "Missed. All 16 energies were too low, by 0.45 eV on average (17%; DD-r²SCAN's missed by 12% and HISS's by 11%) and by up to 1.3 in ZnO, though changes over 0.2 eV within a host all had the right sign. Ten widths in GaN were within 11% on average, but their order was unreliable.", "cross_sections": "Missed badly. 30 of 44 got a value. The 16 that release under three times their relaxation energy were off by a median factor of 10, and by up to 10⁵. The other 14 were off by a median factor of about 6,000, and by up to 10¹⁰ or more, nearly all too low, as were all 7 at attractive centres.", "barriers": "Missed. The cross-sections' own had a value for only 11, which missed by 0.02 eV on average, or as much as their size. Of the 16 classical barriers on the curves, 8 were under 0.1 eV, and the rest were 0.12 to 2.3 eV. So a high barrier or a small cross-section here doesn't show that the real capture is slow."}, "known_error": "A random sample, of 69 levels of 25 defects, was repeated in HSE06 in a cell about twice as large, at one k-point. In gaps over 2 eV the levels moved by 0.3% of the gap on average, the relaxation energies by 1.5% of their mean and the barriers by 5% of theirs. In narrower gaps those were 1.3%, 7% and 27%, the last mostly in a few cases. Cross-sections typically moved under twofold, but at worst by over 10⁵ (in Ge). By the later, fuller set of those repeats, about one in nine distances between the minima, and one in seven Huang–Rhys factors, moved by 10% or more. Searching 26 crossings in all coordinates changed their barriers by about 20% of their mean, and lowered 5 by over 0.1 eV. In a small cell, VASP's HSE06 repeated 172 sums of the two relaxation energies to 0.3% of their mean in the wider gaps, and to 0.5% in the narrower. In one more it ended in another electronic state, and was 55% higher. A barrier that rests on an extended curve is rough. Searching 61 defects again, with three times the random moves, found a lower state at 7 of their 183 stable charges (4%).", "definitions": "Q is the mass-weighted distance along the straight line from the higher charge's minimum (x = 0) to the lower's (x = 1). A charge's relaxation energy is its energy at the other's structure above its own minimum. Its phonon energy is from the cell's curvature along Q about that minimum, and its Huang–Rhys factor counts the phonons in its relaxation. A barrier on the curves is the least classical energy at which the two states meet, with the carrier at its band's edge. Tunnelling or a crossing off the line can make a real activation energy far lower, and a repulsive centre's field adds to it. Marcus's is (released − λ)²/4λ, for the mean relaxation energy λ, where the two are within twofold. A capture is inverted if it releases more than the final charge's relaxation energy. Light's energies are vertical ones, between the level and that band's edge. They're given where they lie in the gap and both charges keep the carrier on the defect, and don't show that it glows. A width is at half height, for a Gaussian. It takes one vibration along the line for all those in the cell, and so is narrower than they would give wherever soft and stiff ones both take part. A cross-section is for direct capture by many phonons alone, into one final structure, and is the coefficient over √(3kT/m), with the density-of-states mass. It leaves out capture through excited or hydrogen-like states, other vibrations, Auger capture and light, so a real one can be far larger. The carrier is taken to be in its band, though many oxides trap holes by themselves. A host's atom between the sites, with an empty site beside it, has sometimes just swung aside by about 1 Å, with its bonds whole. A small v is a vacancy.", "notes_with_values_in_HSE06_unless_they_name_another_method": ["Some of these results are doubtful; see the notes after them."], "band_gap_eV": {"HSE06": 3.21, "DD-r²SCAN": 3.69, "HISS": 4.06, "r²SCAN": 2.36}, "level_above_valence_band_eV": {"HSE06": 2.06, "DD-r²SCAN": 2.34, "HISS": 2.53, "r²SCAN": 1.5}, "distance_between_the_minima_u½Å": {"HSE06": 3.24, "DD-r²SCAN": 3.31, "HISS": 3.41, "r²SCAN": 3.21}, "longest_move_of_an_atom_Å": {"HSE06": 0.45, "DD-r²SCAN": 0.43, "HISS": 0.42, "r²SCAN": 0.44}, "part_of_each_relaxation_energy_from_ions_beyond_the_cell_eV": 0.14, "states": [{"charge": 1, "net_spin_μB": 1, "structure_in_HSE06": "One H lies between the sites, with 2 Ga at 1.76 to 1.77 Å. A 4-fold site of N is empty, 0.74 Å from the H.", "relaxation_energy_eV": {"HSE06": 1.05, "DD-r²SCAN": 1.09, "HISS": 1.18, "r²SCAN": 0.96}, "phonon_energy_meV": {"HSE06": 26, "DD-r²SCAN": 26, "HISS": 27, "r²SCAN": 25}, "Huang_Rhys_factor": {"HSE06": 36.0, "DD-r²SCAN": 37.0, "HISS": 40.0, "r²SCAN": 34.0}}, {"charge": 0, "net_spin_μB": 0, "structure_in_HSE06": "One H lies between the sites, with 2 Ga at 1.68 Å. A 4-fold site of N is empty, 1.19 Å from the H.", "relaxation_energy_eV": {"HSE06": 1.08, "DD-r²SCAN": 1.12, "HISS": 1.2, "r²SCAN": 1.0}, "phonon_energy_meV": {"HSE06": 30, "DD-r²SCAN": 30, "HISS": 30, "r²SCAN": 30}, "Huang_Rhys_factor": {"HSE06": 33.0, "DD-r²SCAN": 34.0, "HISS": 36.0, "r²SCAN": 30.0}}], "electron_capture": {"reaction": "v_N–H_i(+1) + e⁻ → v_N–H_i(0)", "centre": "attractive", "energy_released_eV": {"HSE06": 1.15, "DD-r²SCAN": 1.35, "HISS": 1.52, "r²SCAN": 0.87}, "barrier_rests_on_an_extended_curve_in": "HSE06 and DD-r²SCAN", "barrier_on_the_curves_eV": {"HSE06": 0.0, "DD-r²SCAN": 0.02, "HISS": 0.03, "r²SCAN": 0.01}, "Marcus's_barrier_eV": {"HSE06": 0.0, "DD-r²SCAN": 0.01, "HISS": 0.02, "r²SCAN": 0.0}, "emitted_light_eV": {"HSE06": 0.07, "DD-r²SCAN": 0.23, "HISS": 0.32}, "absorbed_light_that_frees_the_carrier_eV": {"HSE06": 2.2, "DD-r²SCAN": 2.44, "HISS": 2.7, "r²SCAN": 1.83}, "doubts_on_the_cross_section": "A value over 2.1e-13 cm² passes what s-wave scattering allows at 300 K, so it only shows that the capture is very fast.", "direct_multiphonon_cross_section_at_300_K_cm²": {"HSE06": 6.9e-13, "DD-r²SCAN": 5.2e-13, "HISS": 3.9e-13, "r²SCAN": 5.4e-13}, "its_range_among_the_hybrids_in_decades": 0.2, "in_HSE06": {"coupling_eV_per_u½Å": 0.09, "coupling_taken_at": "v_N–H_i(0)", "Sommerfeld_factor_at_300_K": 7.4, "coefficient_at_300_K_cm³_per_s": 1.8e-05, "cross_section_cm²": {"150 K": 1.6e-12, "450 K": 4.1e-13}, "its_activation_energy_near_300_K_eV": -0.03}}, "hole_capture": {"reaction": "v_N–H_i(0) + h⁺ → v_N–H_i(+1)", "centre": "neutral", "energy_released_eV": {"HSE06": 2.06, "DD-r²SCAN": 2.34, "HISS": 2.53, "r²SCAN": 1.5}, "barrier_on_the_curves_eV": {"HSE06": 0.39, "DD-r²SCAN": 0.6, "HISS": 0.61, "r²SCAN": 0.11}, "Marcus's_barrier_eV": {"HSE06": 0.23, "DD-r²SCAN": 0.35, "HISS": 0.38, "r²SCAN": 0.07}, "emitted_light_eV": {"HSE06": 1.01, "DD-r²SCAN": 1.25, "HISS": 1.35, "r²SCAN": 0.53}, "its_width_at_0_K_eV": {"HSE06": 0.44, "DD-r²SCAN": 0.45, "HISS": 0.47, "r²SCAN": 0.41}, "absorbed_light_that_frees_the_carrier_eV": {"HSE06": 3.15, "DD-r²SCAN": 3.46, "HISS": 3.74}, "direct_multiphonon_cross_section_at_300_K_cm²": {"HSE06": 1.9e-18, "DD-r²SCAN": 5.2e-20, "HISS": 2.3e-20, "r²SCAN": 4.7e-16}, "its_range_among_the_hybrids_in_decades": 1.9, "in_HSE06": {"coupling_eV_per_u½Å": 0.014, "coupling_taken_at": "v_N–H_i(+1)", "Sommerfeld_factor_at_300_K": 1.0, "coefficient_at_300_K_cm³_per_s": 1.9e-11, "cross_section_cm²": {"150 K": 5.4e-19, "450 K": 6.2e-18}, "its_activation_energy_near_300_K_eV": 0.07}}, "agreement_between_methods": {"the_level_lies": {"in the gap's upper half": "HSE06, DD-r²SCAN, HISS and r²SCAN"}, "the_lower_barrier_on_the_curves_is": {"the electron's": "HSE06, DD-r²SCAN, HISS and r²SCAN"}, "the_electron's_capture_is": {"inverted": "HSE06, DD-r²SCAN and HISS", "not inverted": "r²SCAN"}, "the_hole's_capture_is": {"inverted": "HSE06, DD-r²SCAN, HISS and r²SCAN"}, "range_of_λ_among_the_hybrids_as_percent_of_its_mean": 11}, "atoms_in_HSE06": {"orbital_that_takes_the_carrier": "By Löwdin's projections at x = 0.5 and one k-point, which can make like atoms differ, it has 25% on Ga3 (mostly p), 24% on Ga4 (mostly p), 7% on N5 (mostly p) and 6% on H1 (mostly s), and 6% on the half of the atoms that is furthest from the defect.", "bonds_and_near_distances_that_change_most_Å_from_+1_to_0": ["Ga4–Ga3 3.211 → 2.725", "Ga4–Ga1 3.452 → 3.299", "Ga4–Ga2 3.451 → 3.299", "Ga1–Ga3 3.435 → 3.293", "Ga3–N1 1.959 → 2.061", "Ga2–H1 1.766 → 1.677", "Ga1–H1 1.762 → 1.676", "Ga4–N3 1.929 → 2.009", "Ga4–N2 1.929 → 2.009"], "shortest_distances_between_a_vacancy's_neighbours_Å": ["Ga–Ga 3.21 → 2.73 (3.18 in the perfect crystal)", "Ga–Ga 3.36 → 3.35 (3.18 in the perfect crystal)", "Ga–Ga 3.43 → 3.29 (3.18 in the perfect crystal)", "Ga–Ga 3.44 → 3.29 (3.18 in the perfect crystal)", "Ga–Ga 3.45 → 3.30 (3.18 in the perfect crystal)", "Ga–Ga 3.45 → 3.30 (3.18 in the perfect crystal)"], "columns": "atom | place at x = 0, in Å from the defect's middle | move to x = 1, in Å | moments at x = 0 and 1, in μB | Bader charges likewise", "nearest_atoms": ["H1 | 0.00 -0.31 0.20 | 0.00 -0.36 0.27 | 0.06 0.00 | -0.54 -0.54", "Ga1 | 1.68 -0.74 0.52 | -0.01 -0.01 0.01 | 0.04 0.00 | 1.59 1.60", "Ga2 | -1.68 -0.74 0.52 | 0.01 -0.01 0.01 | 0.04 0.00 | 1.59 1.60", "Ga3 | 0.00 2.25 0.37 | 0.00 -0.19 -0.16 | 0.23 0.00 | 1.35 1.12", "Ga4 | 0.00 0.41 -2.26 | 0.00 0.08 0.24 | 0.21 0.00 | 1.38 1.13", "N1 | 0.00 2.12 2.32 | 0.00 -0.03 -0.05 | 0.01 0.00 | -1.66 -1.66", "N2 | 1.57 -0.59 -2.77 | -0.03 0.03 0.02 | 0.02 0.00 | -1.67 -1.67", "N3 | -1.57 -0.59 -2.77 | 0.03 0.02 0.02 | 0.02 0.00 | -1.67 -1.67", "N4 | -1.62 3.10 -0.22 | 0.00 0.01 -0.01 | 0.05 0.00 | -1.67 -1.68", "N5 | 0.00 2.23 -2.85 | 0.00 0.03 -0.03 | 0.07 0.00 | -1.67 -1.69"]}, "curves_in_HSE06": {"columns": "x | Q in u½Å | the cell's energy in eV above its own minimum, of v_N–H_i(+1) | of v_N–H_i(0). Brackets mark a point that the curve leaves out, as one charge's electrons are changing their state there or before it, and a dash one that wasn't obtained.", "points": ["-2.19 | -7.08 | (2.029) | –", "-1.53 | -4.94 | (1.066) | –", "-0.86 | -2.80 | 0.537 | (2.158)", "-0.39 | -1.28 | 0.129 | (1.588)", "0.00 | 0.00 | 0.000 | 0.941", "0.25 | 0.81 | 0.056 | 0.563", "0.50 | 1.62 | 0.226 | 0.263", "0.75 | 2.43 | 0.511 | 0.069", "1.00 | 3.24 | 0.908 | 0.000", "1.36 | 4.41 | 1.672 | 0.161", "1.69 | 5.47 | 2.551 | 0.629", "2.00 | 6.47 | (3.570) | 1.438", "2.30 | 7.43 | – | 2.654"]}, "repeats": {"HSE06_in_72_sites_at_one_k_point": {"level_above_valence_band_eV": 2.05, "distance_u½Å": 3.17, "relaxation_energies_eV": [1.05, 1.08], "barriers_eV": {"electron": 0.0, "hole": 0.37}, "sum_of_that_cell's_own_two_relaxation_energies_at_those_structures_eV": {"HSE06 in our DFT code": 1.753, "HSE06 in VASP 6.6.1, at 600 eV": 1.747, "the RPA on HSE06's orbitals, in our DFT code, for which one k-point is rough, above all in a narrow gap": 1.791}}, "HSE06_in_312_sites_at_one_k_point": {"level_above_valence_band_eV": 2.07, "distance_u½Å": 3.27, "relaxation_energies_eV": [1.05, 1.07], "barriers_eV": {"electron": 0.0, "hole": 0.41}, "cross_sections_at_300_K_cm²": {"electron": 7.4e-13, "hole": 8.1e-19}}}, "host_crystal": {"primitive_cell_Å": ["3.1839 0.0000 0.0000", "-1.5920 2.7574 0.0000", "0.0000 0.0000 5.1846"], "supercell_matrix": [[3, -1, 1], [-2, -3, 2], [1, -2, -2]], "nearest_image_Å": 12.6, "means_over_directions_in_r²SCAN": {"optical_permittivity": 5.43, "static_permittivity": 9.95, "mean_longitudinal_optical_phonon_meV": 91}, "masses_of_one_band_and_valley_in_HSE06": {"electron": {"density_of_states": 0.2, "harmonic_mean": 0.2}, "hole": {"density_of_states": 1.4, "harmonic_mean": 0.51}}}, "notes_on_the_results": {"notes_with_values_in_HSE06_unless_they_name_another_method": ["v_N–H_i(+1) is never the lowest charge (a negative U), by at least 0.23 eV: +2 and 0 are equal at 2.30 eV from the valence band's edge."]}, "run_times": ["HSE06 relaxation and search for lower electronic states in our DFT code (156 atoms): 21 s on one H100.", "HSE06 relaxation and search for lower electronic states in our DFT code, 2 runs (156 atoms): 19 to 25 s each on one H200.", "HSE06 in our DFT code: both charges' relaxations, the points of both curves, and the searches for lower electronic states, 3 runs (72 to 312 atoms): 85 to 461 s each on one H200.", "HSE06 relaxation of the perfect supercell, and band edges in the primitive cell, in our DFT code, 2 runs (156 to 312 atoms): 19 to 22 s each on one H200.", "HSE06 electron–phonon couplings with the band edges in our DFT code, 2 runs (156 to 312 atoms): 107 to 558 s each on one H200.", "DD-r²SCAN in our DFT code: both charges' relaxations, the points of both curves, and the searches for lower electronic states (156 atoms): 208 s on one H200.", "DD-r²SCAN relaxation of the perfect supercell, and band edges in the primitive cell, in our DFT code (156 atoms): 17 s on one H200.", "HISS in our DFT code: both charges' relaxations, the points of both curves, and the searches for lower electronic states (156 atoms): 229 s on one H200.", "HISS relaxation of the perfect supercell, and band edges in the primitive cell, in our DFT code (156 atoms): 28 s on one H200.", "r²SCAN in our DFT code: both charges' relaxations, the points of both curves, and the searches for lower electronic states (156 atoms): 378 s on 32 vCPUs (AMD EPYC).", "r²SCAN relaxation of the perfect supercell, and band edges in the primitive cell, in our DFT code (156 atoms): 12 s on one H200.", "HSE06 relaxation of the perfect supercell, and band edges in the primitive cell, in our DFT code (72 atoms): 15 s on one H100.", "two points in the RPA on HSE06's orbitals in our DFT code, in the small cell, 2 runs (72 atoms): 94 to 153 s each on one H200."]}